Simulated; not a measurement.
{"formula": "TaNb2Ru5B2", "space_group": "P4/mbm", "property": "electric field gradients and quadrupole couplings", "method": {"name": "r²SCAN", "program": "dft", "known_error": "In our tests on 74 crystals, 83 quadrupole couplings of various elements lay typically 10% from the measured ones, and within 25% four times in five, though small ones can be far off."}, "notes": ["The gradients are for atoms at rest. Vzz is the tensor's principal value of largest size. A coupling is the size of eQVzz/h, for the isotope's tabulated quadrupole moment Q (Stone, IAEA, INDC(NDS)-0833, 2021). A site's number counts its element's sites in the structure's order.", "Spin–orbit coupling is left out, which can move the gradients at and beside Ta. In our tests it moved some heavy elements' by next to nothing, and Bi's in Bi₂Se₃ by over half."], "caution": "Some of these results are doubtful; see the notes after them.", "values": {"sites": {"Ta": {"Vzz_1e21_V_per_m2": -10.3, "asymmetry": 0.0, "isotope": "181Ta", "quadrupole_coupling_size_MHz": 793, "highest_NQR_line_MHz": 170}, "Nb": {"Vzz_1e21_V_per_m2": -5.45, "asymmetry": 0.6, "isotope": "93Nb", "quadrupole_coupling_size_MHz": 42.1, "highest_NQR_line_MHz": 6.81}, "Ru1": {"Vzz_1e21_V_per_m2": 6.67, "asymmetry": 0.72, "isotope": "101Ru", "quadrupole_coupling_size_MHz": 74.2, "highest_NQR_line_MHz": 20.5}, "Ru2": {"Vzz_1e21_V_per_m2": -3.01, "asymmetry": 0.55, "isotope": "101Ru", "quadrupole_coupling_size_MHz": 33.5, "highest_NQR_line_MHz": 9.55}, "B": {"Vzz_1e21_V_per_m2": -0.14, "asymmetry": 0.41, "Vzz_axis": "along c", "isotope": "11B", "quadrupole_coupling_size_MHz": 0.136, "highest_NQR_line_MHz": 0.07}}}, "structure": {"cell": {"a": 9.414, "c": 2.994}, "sites": [["Ta", "2a", 0, 0, 0], ["Nb", "4g", 0.1763, 0.6763, 0], ["Ru", "2c", 0, 0.5, 0.5], ["Ru", "8j", 0.0711, 0.2185, 0.5], ["B", "4g", 0.3789, 0.8789, 0]], "relaxed_in": "r²SCAN", "starting_structure": "a calculated one from the Alexandria database"}, "ground_state": {"method": "r²SCAN", "program": "dft", "energy_above_hull_meV_per_atom": 0, "magnetic_order": "none"}, "notes_on_the_results": {"notes": ["By Löwdin's projections, B's p orbital along the axis of Vzz holds 0.85 electrons, and the two across it 0.89 each on average. These counts move charge from anions to cations, so they compare only between sites with like neighbours, and to about 0.03 electron. In our tests an imbalance of under 0.2 electron followed the gradient poorly.", "At Ta, Nb, Ru1 and Ru2, a coarser mesh of k-points may change the gradient by up to a quarter, or by 0.04 × 10²¹ V/m² where it is small."]}, "run_times": {"this_property": ["r²SCAN single point with electric field gradients, 2 runs (20 atoms): 8 s (324 k-points) and 18 s (700 k-points) on 16 vCPUs.", "r²SCAN single point (20 atoms, 324 k-points): 25 s on 16 vCPUs (Intel Xeon).", "Together these used 14 vCPU-minutes."]}}